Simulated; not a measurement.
{"formula": "BaSnSi3O9", "space_group": "P-6c2", "property": "point defect", "of": {"defect": "Ba vacancy"}, "method": {"name": "HSE06 supercell at one k-point, with the atoms held where r²SCAN left them after a search in PBEsol, and corrected for its size", "program": "VASP 6.6.1, with our DFT code for the band gap and the permittivities, and pydefect 0.10.1 for the correction", "known_error": "This sort of defect wasn't checked systematically, but donors' levels deeper than 0.1 eV were 0.3 eV from measured ones on average, and anion vacancies' 0.5 eV; it binds localised holes less deeply than our study in r²SCAN, by up to 2 eV in the widest gaps."}, "notes": ["Charges from +2 to −2 were calculated, in a supercell of 84 atoms whose images lie 9.9 Å apart. There, at one mean-value k-point, away from Γ, VASP relaxed nine defect structures with PBEsol, and then, with r²SCAN, the best at each charge that the defect held. A relaxation stops, often at its first step in the second functional, once it is predicted to gain under 4 meV more in the first or 8 meV in the second, and that gain is counted. One that runs out of steps may have up to 50 meV left. The size correction (after Kumagai and Oba) uses a static permittivity of 7.2 to 8.1 by axis.", "At a charge of 0 or above, the vacancy's holes can bond the anions around it in many ways. So further starting structures brought those anions together, or moved one towards the empty site. The most promising new structures, if any, were also relaxed in r²SCAN, and count where it finds them clearly lower. A still lower one isn't ruled out.", "The remaining notes are on the crystal's structure and ground state.", "The gap in r²SCAN is typically 20 to 30% too narrow, by our tests."], "caution": "Some of these results are doubtful; see the notes after them.", "values": {"host_band_gap_eV": 5.8, "stable_charges": [0, -1, -2], "further_charges_may_be_stable": true, "transition_levels": [{"charges": "0/-1", "above_valence_band_eV": null, "below_conduction_band_eV": null}, {"charges": "-1/-2", "above_valence_band_eV": 1.05, "below_conduction_band_eV": 4.75}]}, "structure": {"cell": {"a": 6.753, "c": 9.888}, "sites": [["Ba", "2a", 0, 0, 0], ["Sn", "2c", "1/3", "2/3", 0], ["Si", "6k", 0.4479, 0.0503, 0.25], ["O", "6k", 0.4173, 0.2774, 0.25], ["O", "12l", 0.0873, 0.41, 0.1144]], "relaxed_in": "r²SCAN", "starting_structure": "a measured one from the Crystallography Open Database"}, "ground_state": {"method": "r²SCAN", "program": "our DFT code", "energy_above_hull_meV_per_atom": 0, "magnetic_order": "none"}, "notes_on_the_results": {"notes": ["VASP then ran HSE06 on two of the defect's structures and on the perfect cell, with the atoms held. Those are the states that were stable in r²SCAN or might become so, and the hybrid hasn't tested any other charge. The valence-band top is the perfect cell's highest level, moved by r²SCAN's step from its k-point to the true top, and the gap of 5.8 eV is HSE06's by our DFT code. These values leave out spin–orbit coupling, which hardly changes the ground state's gap.", "As the Fermi level rises through the gap, the defect's charge goes from 0 to −1, then −2. (0/−1) isn't settled: at a charge of 0, a further hole may well be held like the one before it, but this method can't show by how much. (−1/−2) lies 1.05 eV above the valence-band top and 4.75 eV below the conduction-band bottom. It isn't known whether the defect can turn positive.", "Counting from the valence-band top, the study from r²SCAN's energies, in the same gap, has (0/−1) not settled; (−1/−2) at 2.01 eV. That study's energy at a charge of −1 isn't plain r²SCAN's, whose self-interaction tends to spread a carrier. The trapped hole's energy is taken from its orbital, as calculated in the same structure without that carrier.", "At a charge of −2, its 6 nearest O (at first 2.77 Å away) move about 0.1 Å outwards. At a charge of −1, with one unpaired electron and 72% of the atoms' spin on one O, its 6 nearest O (at first 2.77 Å away) move about 0.1 Å outwards.", "With self-interaction taken out, the study in r²SCAN traps a hole 2.01 eV from the valence-band top, at a charge of −1. Methods can differ by half an eV or more on such a carrier, even on one structure.", "HSE06 often makes so wide a gap too narrow, by a few tenths of an eV or, in the widest, by over 2 eV, so levels may lie further from one edge or both than is given, and one just inside the true gap may be missed."]}, "run_times": {"this_property": ["Our DFT code, r²SCAN single point (28 atoms, 48 k-points): 6 s on 16 vCPUs (AMD EPYC).", "Our DFT code, HSE06 single point with band energies (28 atoms, 18 k-points, bands at 1 k-point): 85 s on 16 vCPUs (AMD EPYC).", "Our DFT code, r²SCAN single point with band energies (28 atoms, 75 k-points, bands at 4 k-points): 21 s on 4 vCPUs (AMD EPYC).", "Our DFT code, r²SCAN DFPT Γ-point phonons, permittivity and Born charges with their ground state (28 atoms, 48 k-points, further k-points of its own for the field's response): 3.0 min on 4 vCPUs (AMD EPYC 9R45).", "pydefect, finite-size charge corrections, 14 runs: 2 to 4 s each on 4 vCPUs (AMD EPYC), summing to 41 s.", "Its runs, timed or not, include those on the perfect crystal, and the semilocal search for the defect's structures."]}}